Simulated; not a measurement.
{"formula": "AlF3", "space_group": "R-3c", "property": "refractive index and optical absorption", "method": {"name": "r²SCAN by independent particles, moved to HSE06's gap, without excitons, local fields, phonons or spin–orbit coupling", "program": "dft", "known_error": "In our tests on 54 crystals with direct gaps over 1.2 eV, it missed the refractive index measured below the gap by 3% on average, while Abbe numbers were about a quarter too high, and absorption near the edge was often only half the measured."}, "notes": ["The onsets rest on HSE06's gap, which is too narrow in such halides, and leave out excitons, which lower a real edge and so take back part of that error. In our tests on five, that gap lay from 1.5 eV under the measured edge of absorption to 0.3 above it.", "The remaining notes are on the crystal's structure and ground state.", "The gap of a halide in r²SCAN is typically 25 to 35% too narrow, by our tests."], "structure": {"cell": {"a": 4.883, "c": 12.483}, "sites": [["Al", "6b", 0, 0, 0], ["F", "18e", 0.4135, 0, 0.25]], "relaxed_in": "r²SCAN", "starting_structure": "a calculated one from the Materials Project"}, "values": {"refractive_index_at_long_wavelengths": 1.37, "electronic_permittivity": 1.87, "refractive_index_at_589_nm": 1.37, "birefringence_at_long_wavelengths": 0.001, "birefringence_at_589_nm": 0.001, "abbe_number": 160, "onset_of_direct_absorption_at_1_per_μm_eV": 10.99, "onset_above_band_gap_eV": 0.48, "onset_of_direct_absorption_at_10_per_μm_eV": 11.35, "direct_absorption_at_589_nm_per_μm": 0, "efficiency_of_an_ideal_solar_cell_0.5_μm_thick_by_direct_absorption_percent": 0.0}, "measured": ["The measured refractive index is 1.377, for light of 589 nm polarised along c (quoted by Jacobsen et al., Mineralogical Magazine, 2014).", "The measured refractive index is 1.377, for light of 589 nm polarised in the basal plane (quoted by Jacobsen et al., Mineralogical Magazine, 2014).", "An index that is measured with visible or near-infrared light lies above its long-wavelength limit, and the more so the nearer the light is to the gap.", "Measured: refractive index 1.376.", "Measured: refractive index 1.38 (average index)."], "ground_state": {"method": "r²SCAN", "program": "dft", "energy_above_hull_meV_per_atom": 0, "magnetic_order": "none"}, "notes_on_the_results": {"notes": ["Every transition is moved up by 1.44 eV, which makes the least direct gap 10.52 eV, as in HSE06. That is also its band gap.", "The transition across r²SCAN's least direct gap, at Γ, is forbidden or nearly so: its Kane energy 2|p|²/m is under 0.01 eV. The first transition at that point whose mean Kane energy is 1 eV or more lies 0.49 eV higher.", "Direct absorption that is under 1 per μm, but can still matter in a thick piece, begins at the least direct gap of 10.52 eV.", "The polarisations' onsets lie close together: their spread, from where one reaches 1 per μm to where all do, is 0.01 eV.", "The remaining notes are on the crystal's structure and ground state.", "The crystal's relaxation began in space group C2/c with 8 atoms in the primitive cell, and ended within 0.03 Å of the higher symmetry of space group R-3c."]}, "run_times": {"this_property": ["HSE06 single point with band energies (8 atoms, 4×4×4 k-mesh, bands at 1 k-point): 6 s on 16 vCPUs (AMD EPYC).", "r²SCAN single point with independent-particle optics (8 atoms, 6×6×6 k-mesh, 51 bands, k·p interpolation between the k-points): 25 s on 4 vCPUs (AMD EPYC).", "r²SCAN single point with independent-particle optics (8 atoms, 6×6×6 k-mesh, 1 k-point for the optics, 19 empty bands): 5 s on 4 vCPUs (AMD EPYC).", "Together these used 3.6 vCPU-minutes."]}}